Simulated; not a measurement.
{"formula": "BiZn2O2(PO4)", "space_group": "Pnma", "property": "dielectric response", "method": {"name": "r²SCAN perturbation theory, at 0 K", "program": "dft", "known_error": "In our tests of r²SCAN on salts of Pb or Bi, without spin–orbit coupling, the static permittivity was typically 17% from the measured one and up to 68% (12 crystals), and no electronic permittivity under 10 was compared with a measurement."}, "notes": ["The indices and the reflectance, at normal incidence, hold well below the gap and above the vibrations, and the polarisability is by Clausius and Mossotti's relation. A single permittivity is a mean over directions, and the single index and the reflectance follow from the mean electronic permittivity. The principal indices are listed lowest first, and the birefringence is their spread.", "Tensors have x along a and y in the plane of a and b, and a Born tensor is that of the atom at its site's listed position, with a row for each direction of the field. An element's sites are numbered in the structure's order.", "The listed frequencies are harmonic, at Γ and transverse, with each degenerate set given once. Stability away from Γ wasn't calculated.", "The remaining notes are on the crystal's structure and ground state.", "With spin–orbit coupling a gap in r²SCAN is usually too narrow, so it needn't be nearer the real one than the gap without."], "caution": "The crystal's structure or ground state is in some doubt; see the notes after the results.", "structure": {"cell": {"a": 11.909, "b": 5.282, "c": 7.805}, "sites": [["Bi", "4c", 0.0994, 0.25, 0.0137], ["Zn", "4c", 0.3983, 0.25, 0.1938], ["Zn", "4c", 0.4083, 0.25, 0.7996], ["P", "4c", 0.1984, 0.25, 0.4744], ["O", "4c", 0.2449, 0.25, 0.2907], ["O", "4c", 0.293, 0.25, 0.6062], ["O", "8d", 0.0057, 0.5027, 0.8277], ["O", "8d", 0.1259, 0.0067, 0.494]], "relaxed_in": "r²SCAN", "starting_structure": "a calculated one from the Materials Project"}, "values": {"static_permittivity": 14.5, "electronic_permittivity": 3.79, "ionic_permittivity": 10.7, "refractive_index": 1.95, "principal_refractive_indices": [1.891, 1.927, 2.018], "birefringence": 0.127, "reflectance_below_the_gap": 0.103, "electronic_polarisability_Å3_per_formula_unit": 14.1, "static_permittivity_tensor": [[9.64, 0, 0], [0, 21.8, 0], [0, 0, 11.9]], "electronic_permittivity_tensor": [[3.58, 0, 0], [0, 4.07, 0], [0, 0, 3.71]], "born_charges_e": [{"site": "Bi", "mean": 3.66, "tensor": [[3.15, 0, 0.6], [0, 4.67, 0], [0.47, 0, 3.16]]}, {"site": "Zn1", "mean": 2.38, "tensor": [[2.27, 0, 0.46], [0, 2.24, 0], [0.5, 0, 2.61]]}, {"site": "Zn2", "mean": 2.38, "tensor": [[2.02, 0, -0.38], [0, 2.43, 0], [-0.39, 0, 2.69]]}, {"site": "P", "mean": 3.64, "tensor": [[3.57, 0, 0.39], [0, 3.98, 0], [0.03, 0, 3.37]]}, {"site": "O1", "mean": -1.92, "tensor": [[-1.94, 0, 0.02], [0, -1.19, 0], [0.19, 0, -2.63]]}, {"site": "O2", "mean": -1.97, "tensor": [[-2.28, 0, -0.8], [0, -1.74, 0], [-0.74, 0, -1.89]]}, {"site": "O3", "mean": -2.12, "tensor": [[-1.75, 0.27, -0.04], [0.89, -2.7, 0.07], [-0.02, 0.13, -1.91]]}, {"site": "O4", "mean": -1.96, "tensor": [[-1.64, -0.64, -0.01], [-0.67, -2.5, 0.08], [0.06, 0.15, -1.74]]}], "infrared_active_frequencies_cm-1": [66, 71, 79, 82, 105, 107, 130, 132, 135, 145, 164, 171, 188, 191, 207, 216, 218, 228, 243, 289, 304, 304, 335, 364, 397, 402, 432, 440, 469, 496, 524, 539, 557, 557, 612, 614, 617, 623, 936, 956, 960, 1015, 1046, 1071, 1097], "permittivity_that_each_adds": [0.04, 2.55, 0.17, 0.4, 0.84, 0.37, 0.17, 0.2, 0.15, 0.06, 0.73, 0.02, 0.07, 0.41, 0.01, 0.0, 0.8, 0.01, 0.28, 0.54, 0.69, 0.0, 0.82, 0.1, 0.07, 0.0, 0.32, 0.06, 0.0, 0.28, 0.03, 0.0, 0.0, 0.01, 0.0, 0.01, 0.05, 0.0, 0.18, 0.01, 0.0, 0.04, 0.06, 0.07, 0.04], "other_optical_frequencies_cm-1": [39, 57, 71, 73, 77, 78, 90, 91, 93, 111, 117, 120, 122, 130, 136, 138, 142, 143, 145, 156, 158, 159, 161, 162, 171, 178, 179, 221, 225, 226, 237, 244, 254, 276, 281, 295, 310, 312, 316, 342, 369, 379, 380, 381, 389, 408, 425, 448, 452, 458, 463, 472, 518, 526, 531, 533, 540, 555, 556, 585, 587, 610, 618, 936, 953, 953, 962, 964, 1021, 1069, 1073, 1127], "highest_polar_longitudinal_frequency_cm-1": 1128}, "ground_state": {"method": "r²SCAN", "program": "dft", "energy_above_hull_meV_per_atom": 11, "magnetic_order": "none"}, "notes_on_the_results": {"notes": ["Of the 10.7 that the ions add to the mean permittivity, 2.55 comes from the vibration at 71 cm⁻¹ (kinetic energy 45% Bi, 33% O, 11% Zn and 11% P). The polar vibrations' mean frequency, weighted by what each adds and taken over inverse squares, is 114 cm⁻¹.", "The lowest optical vibration's kinetic energy is 80% Bi and 12% Zn, and the highest one's 61% O and 39% P.", "The structure's symmetry forbids piezoelectricity.", "The remaining notes are on the crystal's structure and ground state.", "The ground state's band edges weren't searched for again with spin–orbit coupling, so its gap with that may be too wide.", "Without spin–orbit coupling, a wide gap in r²SCAN of an oxide of Bi is typically within about 10% of the measured edge of absorption."]}, "run_times": {"this_property": ["r²SCAN DFPT Γ-point phonons, permittivity and Born charges with their ground state (40 atoms, 24 k-points, further k-points of its own for the field's response): 4.1 min on 16 vCPUs (AMD EPYC)."]}}